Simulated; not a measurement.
{"formula": "HoZn2", "space_group": "Imma", "property": "surface energy and work function", "of": {"face": "(1 0 1)", "termination": "2 Zn, with Ho at 1.16 Å beneath it as cut"}, "method": {"name": "r²SCAN on a slab", "program": "our DFT code", "known_error": "In our r²SCAN tests, work functions were 0.2 eV too low on average and up to 0.7 (37 faces of 16 crystals), and five elements' mean surface energies within 21% of measurement; compounds' are untested."}, "notes": ["The surface stress is rough: in our test on one face of a metal, it went from 0.8 to 1.9 N/m with the mesh and the thickness.", "The cut breaks 26.3 Ho–Zn (3.01 to 3.18 Å) and 13.1 Zn–Zn (2.54 to 2.56 Å) bonds per nm², for the two new faces together.", "The slab is bare and stoichiometric. A learned potential (PET-OMat) chose its cut and starting positions, from which r²SCAN relaxed it. A reconstruction may have been missed, and no other thickness was tried.", "The remaining notes are on the crystal's structure and ground state.", "Ho is calculated as trivalent, with its 4f electrons held in the core, so their moment and levels are left out. Its PAW file is pslibrary's, regenerated with an added f projector that was set by agreement with VASP."], "caution": "The crystal's structure or ground state is in some doubt; see the notes after the results.", "structure": {"cell": {"a": 4.405, "b": 7.006, "c": 7.492}, "sites": [["Ho", "4e", 0, 0.25, 0.0281], ["Zn", "8h", 0, 0.0424, 0.666]], "relaxed_in": "r²SCAN", "starting_structure": "a measured one from the Crystallography Open Database", "slab": {"atoms": 24, "thickness_A": 15.2, "surface_cell": {"a": 5.58, "b": 5.58, "gamma": 102.3}}}, "values": {"surface_energy_J_per_m2": 1.56, "work_function_eV": 4.53, "tensile_surface_stress_averaged_over_directions_N_per_m": 0.9, "outer_atoms_move_out_from_slab_middle_A": {"Zn": -0.03}}, "ground_state": {"method": "r²SCAN", "program": "our DFT code", "energy_above_hull_meV_per_atom": 0, "magnetic_order_without_4f_moments": "none"}, "notes_on_the_results": {"notes": ["Another cut of this face gives 1.51 J/m², as the mean of its two sides.", "The remaining notes are on the crystal's structure and ground state.", "Only estimates put some other structures of this formula higher, so one may still be lower. They rest partly on a stored DFT result in VASP's r²SCAN, shifted by a fit to the scale of our DFT code's r²SCAN, and partly on structures that a learned potential relaxed, and DFT didn't."]}, "run_times": {"this_property": ["The learned potential PET-OMat, first guess at the structure, which DFT may not use (6 atoms): 8 s on 4 vCPUs (AMD EPYC).", "The learned potential PET-OMat, screening and relaxations of candidate slabs, 3 runs (at most 112 atoms): from 40 s (1 face) to 2.4 min (12 faces) on 16 vCPUs (AMD EPYC), summing to 3.8 min.", "Our DFT code, r²SCAN relaxation in a fixed cell, 4 runs (cell with vacuum): from 25 s (18 atoms, 81 k-points, 4 steps) to 42 s (24 atoms, 49 k-points, 5 steps) on 16 vCPUs (AMD EPYC), summing to 2.1 min.", "Our DFT code, r²SCAN single point, 7 runs: from 12 s (6 atoms, 13×13×13 k-mesh) to 46 s (24 atoms, 100 k-points, cell with vacuum) on 16 vCPUs (AMD EPYC), summing to 3.7 min.", "Together these used 2.6 vCPU-hours.", "These runs were for 4 cuts of its faces together."]}}